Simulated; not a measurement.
{"formula": "Tm2MoO6", "space_group": "C2/c", "property": "band gap", "method": {"name": "HSE06, without phonons or spin–orbit coupling", "program": "our DFT code", "known_error": "In our tests on 25 oxides of early transition metals to which it gave 2 to 4 eV, HSE06 missed the measured gap, mostly an edge of absorption, by 0.4 eV on average, and was usually too wide."}, "notes": ["Real 4f levels can lie within the gap, and absorb light below it.", "Coordinates of k are in the reciprocal axes of the conventional cell.", "The remaining notes are on the crystal's structure and ground state.", "Tm is calculated as trivalent, with its 4f electrons held in the core, so their moment and levels are left out. Its PAW file is pslibrary's, regenerated with an added f projector that was set by agreement with VASP.", "Tm's empty 4f level may really lie below the conduction band, and narrow the gap."], "structure": {"cell": {"a": 16.176, "b": 10.855, "c": 5.262, "beta": 108.46}, "sites": [["Tm", "4e", 0, 0.1061, 0.25], ["Tm", "4e", 0, 0.6371, 0.25], ["Tm", "8f", 0.1666, 0.1163, 0.877], ["Mo", "8f", 0.1549, 0.3602, 0.4374], ["O", "8f", 0.0713, 0.2343, 0.5812], ["O", "8f", 0.0794, 0.4699, 0.4875], ["O", "8f", 0.0911, 0.0193, 0.0787], ["O", "8f", 0.1057, 0.2798, 0.1258], ["O", "8f", 0.2286, 0.2956, 0.7444], ["O", "8f", 0.2378, 0.4492, 0.362]], "relaxed_in": "r²SCAN", "starting_structure": "a measured one from the Crystallography Open Database"}, "values": {"band_gap_eV": 3.28, "gap_type": "indirect, but nearly direct", "valence_top_at": "Γ", "conduction_bottom_at": "zone-boundary point k = (1, 0, 0)", "least_direct_gap_eV": 3.29, "least_direct_gap_at": "zone-boundary point k = (1, 0, 0)"}, "ground_state": {"method": "r²SCAN", "program": "our DFT code", "energy_above_hull_meV_per_atom": 0, "band_gap_eV": 2.23, "magnetic_order_without_4f_moments": "none"}, "run_times": {"this_property": ["Our DFT code, HSE06 single point with band energies (36 atoms, 30 k-points, bands at 5 k-points): 12 min on 16 vCPUs (Intel Xeon)."]}}